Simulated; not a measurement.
{"formula": "LiBa2NpO6", "space_group": "C2/m", "property": "relaxed structure and formation energy", "method": {"name": "r²SCAN", "program": "dft", "known_error": "On compounds of Pa to Cm in our tests, with or without rVV10, it missed over 50 measured formation enthalpies by 0.07 to 0.08 eV per atom and 147 volumes by 2.2% on average."}, "notes": ["A learned potential took the relaxation's first steps, and DFT finished it. No distortion of lower symmetry was looked for, except any that an order of spins or orbitals brings, so the crystal may be unstable against one.", "The values with spin–orbit coupling rest on a further run, with no atom moved. All the others leave it out. With Pa to Cm we haven't tested the coupling's effect on the formation energy against measurement, and it can differ much between functionals and between programs.", "The hull is built from a list of measured and predicted phases of these elements, in the same method. Most of those were relaxed by a learned potential and then loosely by DFT, which in a few left the potential's cell as it was.", "In our tests the cohesive energies of Th to Cm missed by up to 1 eV per atom.", "A label such as O1 counts that element's sites, in the structure's order.", "The formation energy is relative to bcc Li, bcc Ba, α-Np and O₂ molecules.", "Neptunium has no stable isotope, so this crystal is radioactive.", "Where empty 5f levels set the gap, that in r²SCAN can be far narrower than a hybrid functional's, and we haven't tested it against measurement.", "With spin–orbit coupling a gap in r²SCAN is usually too narrow, so it needn't be nearer the real one than the gap without."], "values": {"formation_energy_eV_per_atom": -2.941, "energy_above_hull_meV_per_atom": 0, "cohesive_energy_eV_per_atom": 5.65, "band_gap_eV": 1.2, "gap_is_direct": true, "least_direct_gap_eV": 1.2, "density_g_per_cm3": 6.94, "volume_Å3_per_atom": 14.71, "magnetic_order": "none", "formation_energy_with_spin_orbit_eV_per_atom": -2.985, "band_gap_with_spin_orbit_eV": 0.89, "least_direct_gap_with_spin_orbit_eV": 0.89, "dimensions_of_bonding": 3, "is_polar": false, "nearest_neighbours_Å": {"Np–O": 2.01, "Li–O": 2.18, "Ba–O": 2.82}, "neighbours": {"Li": "6 O (2 at 2.18 and 4 at 2.19 Å) [LiO₆ octahedron]", "Ba": "12 O at 2.82 to 3.13 Å [BaO₁₂ cuboctahedron]", "Np": "6 O at 2.01 Å [NpO₆ octahedron]", "O1": "1 Np at 2.01 Å, 1 Li at 2.18 Å and 4 Ba (1 at 2.82, 2 at 2.96 and 1 at 3.13 Å)", "O2": "1 Np at 2.01 Å, 1 Li at 2.19 Å and 4 Ba (1 at 2.88, 1 at 2.89 and 2 at 3.04 Å)"}, "shortest_distances_of_other_pairs_Å": {"Li–Ba": 3.62, "Ba–Np": 3.63}, "lowest_mixture_of_other_formulas": [{"formula": "Ba2NpO5", "space_group": "C2/c", "share_of_atoms": 0.64, "formation_energy_eV_per_atom": -3.254, "structure_is_from": "Alexandria"}, {"formula": "Li5NpO6", "space_group": "C2/m", "share_of_atoms": 0.24, "formation_energy_eV_per_atom": -2.458, "structure_is_by_analogy": true}, {"formula": "BaO2", "space_group": "I4/mmm", "share_of_atoms": 0.12, "formation_energy_eV_per_atom": -2.087, "structure_is_from": "the Materials Project"}], "energy_above_that_mixture_meV_per_atom": -18}, "structure": {"cell": {"a": 10.261, "b": 5.919, "c": 5.943, "beta": 125.39}, "sites": [["Li", "2a", 0, 0, 0], ["Ba", "4i", 0.2505, 0, 0.7507], ["Np", "2d", 0, 0.5, 0.5], ["O", "4i", 0.2604, 0, 0.2869], ["O", "8j", 0.0134, 0.2603, 0.7525]], "relaxed_in": "r²SCAN", "before_relaxation": {"source": "a calculated one from the Alexandria database", "space_group": "C2/m", "cell": {"a": 10.404, "b": 5.983, "c": 6.039, "beta": 125.45}, "sites": [["Li", "2a", 0, 0, 0], ["Ba", "4i", 0.2511, 0, 0.7523], ["Np", "2d", 0, 0.5, 0.5], ["O", "4i", 0.2624, 0, 0.302], ["O", "8j", 0.0204, 0.2616, 0.7577]]}}, "notes_on_the_results": {"notes": ["Through its 6 O, Li shares faces with 8 Ba, and corners with 6 Np. Through its 12 O, Ba shares faces with 4 Li, 6 Ba and 4 Np, and corners with 12 Ba. Through its 6 O, Np shares faces with 8 Ba, and corners with 6 Li.", "Another structure of this formula, one from our own calculations in space group Fm-3m, is level with the crystal, and has nearly the same volume.", "The relaxed crystal is itself among the listed phases, one from Alexandria.", "No moments survive from a start with parallel spins.", "The band gap is direct, at a point near k = (0, 0.58, 0). The conduction bands are as low at Γ, to within 0.01 eV. Here k is in the reciprocal axes of the conventional cell."]}, "run_times": {"relaxation_and_ground_state": ["The learned potential PET-OMat, first guess at the structure, which DFT may not use (10 atoms): 9 s on 4 vCPUs (AMD EPYC).", "r²SCAN single point, 3 runs (10 atoms): from 7 s (48 k-points) to 31 s (4×4×4 k-mesh, spin-polarised) on 4 vCPUs (Intel Xeon), summing to 68 s.", "r²SCAN single point (10 atoms, 4×4×4 k-mesh, spin-polarised): 31 s on 16 vCPUs (Intel Xeon).", "r²SCAN relaxation (10 atoms, 4×4×4 k-mesh, 7 steps): 47 s on 4 vCPUs (Intel Xeon).", "r²SCAN single point with band energies, 2 runs (10 atoms, 4×4×4 k-mesh): 14 s (bands at 58 k-points) and 18 s (bands at 135 k-points) on 4 vCPUs (Intel Xeon).", "r²SCAN+SOC single point with band energies, 2 runs (10 atoms, 48 k-points): 43 s (bands at 12 k-points) and 68 s (with a search for the band edges over many further k-points) on 16 vCPUs.", "Together these used 48 vCPU-minutes."]}}